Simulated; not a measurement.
{"formula": "Pb2PtF8", "space_group": "C2/m", "property": "orbital make-up of the electronic states", "method": {"name": "r²SCAN, with Löwdin's projections of the states", "program": "our DFT code", "known_error": "In our tests on 61 crystals, our DFT code and VASP agreed within 0.05 eV on a centre and 1 point on a share nine times in ten, but another choice of orbitals often changes a share by 10 to 60% of itself, and typically moves a centre by 0.1 eV, or by 0.3 for an early metal's d and 0.7 for a metal's p."}, "notes": ["Our DFT code projects the states on free atoms' orbitals, made orthogonal by Löwdin's method, and our own script averages over energy, so counts and shares are approximate.", "A shell's centre is the mean energy of the middle 80% of its filled states, over all its element's atoms, and its marks are the means around their 10% and 90% points. Its count includes its share of the bonds, so a formally empty shell has one too.", "What a shell has below the lowest energy that is counted, as in the 2s bands of N, O and F, is left out, so its count can be short.", "Energies are from the valence-band top, and states are counted down to −12 eV, or −17 for Pb 6s. A shell may have gaps between its marks, so its centre is a mean and needn't be a level. Weight in a distant band can pull a mark far out, and the centre too.", "The shares of the highest filled and the lowest empty state are means over any states that are degenerate with them. Those within 0.3 eV can differ, since a flatter band nearby can outweigh that state.", "The rest of the states lies in shells that aren't named, such as most elements' outer s, or in no orbital, as between the atoms. Most metals' empty p shells aren't projected on, so their neighbours' counts and shares take in part of that weight.", "These states are calculated without spin–orbit coupling, which would split Pb 6p and Pt 5d.", "The remaining notes are on the crystal's structure and ground state.", "In our tests on compounds of Rh, Ir, Pd, Pt or Au with oxygen or a halogen, the gap in r²SCAN was typically 30 to 50% narrower than HSE06's, which may itself be too wide."], "caution": "The crystal's structure or ground state is in some doubt; see the notes after the results.", "structure": {"cell": {"a": 11.627, "b": 7.627, "c": 4.756, "beta": 122.13}, "sites": [["Pb", "4i", 0.3427, 0, 0.0271], ["Pt", "2a", 0, 0, 0], ["F", "4i", 0.1202, 0, 0.4784], ["F", "4i", 0.4185, 0, 0.649], ["F", "8j", 0.1195, 0.1793, 0.9965]], "relaxed_in": "r²SCAN", "starting_structure": "a calculated one from the Alexandria database"}, "values": {"filled_shells": {"Pb 6s": {"electrons_per_atom": 1.9, "centre_eV": -4.63, "lower_mark_eV": -7.4, "upper_mark_eV": -0.7}, "Pb 6p": {"electrons_per_atom": 0.6, "centre_eV": -3.67, "lower_mark_eV": -6.1, "upper_mark_eV": -1.3}, "Pt 5d": {"electrons_per_atom": 7.4, "centre_eV": -3.25, "lower_mark_eV": -6.7, "upper_mark_eV": -0.3}, "F 2p": {"electrons_per_atom": 5.6, "centre_eV": -3.43, "lower_mark_eV": -6.0, "upper_mark_eV": -1.5}}, "shares_within_0.3_eV_of_the_valence_band_top_percent": {"F 2p": 48, "Pt 5d": 44, "Pb 6s": 6, "Pb 6p": 1, "the rest": 1}, "shares_within_0.3_eV_of_the_conduction_band_bottom_percent": {"Pt 5d": 53, "F 2p": 26, "Pb 6p": 13, "the rest": 8}, "shares_of_the_highest_filled_state_percent": {"F 2p": 49, "Pt 5d": 30, "Pb 6s": 18, "Pb 6p": 1, "the rest": 1}, "shares_of_the_lowest_empty_state_percent": {"Pt 5d": 53, "F 2p": 23, "Pb 6p": 16, "the rest": 9}}, "ground_state": {"method": "r²SCAN", "program": "our DFT code", "energy_above_hull_meV_per_atom": 8, "magnetic_order": "none"}, "notes_on_the_results": {"notes": ["The remaining notes are on the crystal's structure and ground state.", "The crystal's relaxation moved far from the starting structure."]}, "run_times": {"this_property": ["Our DFT code, r²SCAN single point with density of states (11 atoms, 96 k-points, 972-point k-mesh for the density of states): 28 s on 16 vCPUs (Intel Xeon)."]}}